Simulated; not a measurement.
{"formula": "Ni2AuGe4", "space_group": "R-3m", "property": "relaxed structure and formation energy", "method": {"name": "r²SCAN", "program": "dft", "known_error": "On alloys and other crystals with few anions or none in our tests, it missed measured formation enthalpies by 0.05 eV per atom and volumes by 1.5% on average. Its competing phases and elements may have used any of our builds. Put on one zero, their energies agreed within 0.13 meV per atom in nine of ten, but about one magnetic run in fifty ended in another state."}, "notes": ["A learned potential took the relaxation's first steps, and DFT finished it. No distortion of lower symmetry was looked for, except any that an order of spins or orbitals brings, so the crystal may be unstable against one.", "The values with spin–orbit coupling rest on a further run, with no atom moved. All the others leave it out.", "The hull is built from a list of measured and predicted phases of these elements, in the same method. Most of those were relaxed by a learned potential and then loosely by DFT, which in a few left the potential's cell as it was.", "In our tests the cohesive energies of 22 transition metals missed by 0.4 eV per atom on average, and a compound carries its elements' errors in proportion.", "The states at the Fermi level are averaged over about 0.1 eV.", "A label such as Ge1 counts that element's sites, in the structure's order.", "The formation energy is relative to ferromagnetic fcc Ni, fcc Au and diamond Ge.", "Our list of phases has no other structure of this formula, so none was compared."], "structure": {"cell": {"a": 3.897, "c": 25.288}, "sites": [["Ni", "6c", 0, 0, 0.1025], ["Au", "3a", 0, 0, 0], ["Ge", "6c", 0, 0, 0.1984], ["Ge", "6c", 0, 0, 0.395]], "relaxed_in": "r²SCAN", "before_relaxation": {"source": "a calculated one from the Alexandria database", "space_group": "R-3m", "cell": {"a": 3.953, "c": 25.602}, "sites": [["Ni", "6c", 0, 0, 0.1024], ["Au", "3a", 0, 0, 0], ["Ge", "6c", 0, 0, 0.1987], ["Ge", "6c", 0, 0, 0.395]]}}, "values": {"formation_energy_eV_per_atom": -0.124, "energy_above_hull_meV_per_atom": 26, "cohesive_energy_eV_per_atom": 4.16, "band_gap_eV": 0.0, "states_at_fermi_level_per_eV_per_atom": 0.32, "unenhanced_sommerfeld_coefficient_mJ_per_K2_per_mol_of_atoms": 0.76, "density_g_per_cm3": 9.06, "volume_Å3_per_atom": 15.84, "magnetic_order": "none", "formation_energy_with_spin_orbit_eV_per_atom": -0.129, "band_gap_with_spin_orbit_eV": 0.0, "states_at_fermi_level_with_spin_orbit_per_eV_per_atom": 0.32, "dimensions_of_bonding": 3, "is_polar": false, "nearest_neighbours_Å": {"Ni–Ge": 2.39, "Ni–Au": 2.59}, "neighbours": {"Ni": "7 Ge (3 at 2.39, 1 at 2.43 and 3 at 2.48 Å) and 1 Au at 2.59 Å", "Au": "2 Ni at 2.59 Å and 6 Ge at 2.74 Å", "Ge1": "4 Ni (3 at 2.39 and 1 at 2.43 Å) and 6 Ge (3 at 2.77 and 3 at 2.91 Å)", "Ge2": "3 Ni at 2.48 Å, 3 Au at 2.74 Å and 3 Ge at 2.91 Å"}, "shortest_distances_of_other_pairs_Å": {"Ni–Ni": 3.9, "Au–Au": 3.9}, "lowest_mixture_of_other_formulas": [{"formula": "NiGe", "space_group": "Pnma", "share_of_atoms": 0.571, "formation_energy_eV_per_atom": -0.263, "structure_is_from": "the Materials Project"}, {"formula": "Ge", "share_of_atoms": 0.286}, {"formula": "Au", "share_of_atoms": 0.143}], "energy_above_that_mixture_meV_per_atom": 26}, "notes_on_the_results": {"notes": ["The relaxed crystal is itself among the listed phases, one built by analogy with a form of Ni₂AuSn₄.", "No lower state came from starting with parallel spins."]}, "run_times": {"relaxation_and_ground_state": ["The learned potential PET-OMat, first guess at the structure, which DFT may not use (7 atoms): 9 s on 4 vCPUs (AMD EPYC).", "r²SCAN single point, 5 runs (7 atoms): from 10 s (432 k-points, light settings) to 13 s (432 k-points, spin-polarised, light settings) on 4 vCPUs (AMD EPYC), summing to 60 s.", "r²SCAN relaxation (7 atoms, 432 k-points, 6 steps): 20 s on 4 vCPUs (AMD EPYC).", "r²SCAN relaxation (7 atoms, 800 k-points, 4 steps): 8 s on 16 vCPUs (AMD EPYC).", "r²SCAN single point with band energies (7 atoms, 400 k-points, bands at 276 k-points): 10 s on 16 vCPUs (AMD EPYC).", "r²SCAN single point with density of states (7 atoms, 200 k-points, 1,600-point k-mesh for the density of states): 14 s on 4 vCPUs (AMD EPYC).", "r²SCAN+SOC single point with density of states (7 atoms, 200 k-points, 1,600-point k-mesh for the density of states): 20 s on 16 vCPUs (AMD EPYC).", "Together these used 17 vCPU-minutes."]}}